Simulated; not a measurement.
{"formula": "SrPd2SbAs", "space_group": "I4/mmm", "property": "plasma frequency and Fermi velocity", "method": {"name": "r²SCAN", "program": "The DFT code and BoltzTraP2 26.3.1", "known_error": "In our tests on 28 metals, its plasma frequencies missed the measured ones by 13% in the median and were mostly too high, most of all in the magnets Fe and FeSn, at 1.7 and 2.6 times the measured."}, "notes": ["BoltzTraP2 interpolated the bands from 638 irreducible k-points. The sums over the Fermi surface are at 300 K, without spin–orbit coupling. The plasma frequency is Drude's, unscreened. All electrons are taken to have one mean free path λ, which isn't calculated. Correlations that make electrons heavier are left out."], "values": {"plasma_frequency_eV": 3.79, "rms_fermi_velocity_1e5_m_per_s": 5.73, "resistivity_times_mean_free_path_1e-16_ohm_m2": 21.7, "lowest_plasma_frequency_eV": 1.95, "highest_plasma_frequency_eV": 4.44, "resistivity_times_mean_free_path_along_best_axis_1e-16_ohm_m2": 16.1, "resistivity_times_mean_free_path_along_worst_axis_1e-16_ohm_m2": 69.3}, "structure": {"cell": {"a": 4.548, "c": 21.164}, "sites": [["Sr", "4e", 0, 0, 0.1301], ["Pd", "4c", 0, 0.5, 0], ["Pd", "4e", 0, 0, 0.3024], ["Sb", "4e", 0, 0, 0.4279], ["As", "4d", 0, 0.5, 0.25]], "relaxed_in": "r²SCAN", "starting_structure": "a calculated one, made by putting other elements into a structure from the Materials Project or the Crystallography Open Database and relaxing it with the learned potential PET-OMat"}, "ground_state": {"method": "r²SCAN", "program": "dft", "energy_above_hull_meV_per_atom": 20, "magnetic_order": "none"}, "notes_on_the_results": {"notes": ["The plasma frequency is 4.44 eV in the ab plane and 1.95 along c, with a root mean square of 3.79. On their own k-mesh, these sums have 0.37 states per eV and atom at the Fermi level.", "The resistivity times λ is 16.1 × 10⁻¹⁶ Ω m² in the ab plane and 69.3 along c, with a harmonic mean of 21.7.", "The remaining notes are on the crystal's structure and ground state.", "The crystal lies 20 meV per atom above another structure of this formula, one from OQMD in space group P4/nmm."]}, "run_times": {"this_property": ["r²SCAN single point with band energies (10 atoms, 243 k-points, bands at 46 k-points): 21 s on 4 vCPUs (AMD EPYC).", "r²SCAN single point with band energies, 6 runs (10 atoms, 243 k-points): from 11 s (bands at 108 k-points) to 24 s (bands at 320 k-points) on 16 vCPUs (AMD EPYC), summing to 1.9 min.", "BoltzTraP2, band interpolation and Boltzmann transport, 4 runs (10 atoms, 5 bands): from 4 s (46 irreducible k-points) to 8 s (638 irreducible k-points) on 4 vCPUs (AMD EPYC), summing to 23 s.", "Together these used 33 vCPU-minutes."]}}